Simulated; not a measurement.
{"formula": "LiFePO4", "space_group": "Pnma", "property": "relaxed structure and ground state", "method": {"name": "BEEF-vdW", "program": "VASP 6.6.1", "in_general": "The crystal is relaxed with density functional theory in VASP, a plane-wave PAW code, using BEEF-vdW, a nonlocal van der Waals functional that was trained on molecules, solids and surfaces, with spin. DFT starts from a learned potential's guess (PET-MAD or PET-OMat) where that lies near the starting structure, and from the starting structure too where the guess goes far. A few collinear magnetic orders are tried wherever a moment survives, and the relaxation keeps the starting symmetry unless such an order lowers it. All this is at 0 K, for perfectly ordered crystals, without zero-point energy, spin–orbit coupling or a Hubbard U. VASP gives the energies, forces and stresses, and our own optimiser moves the atoms and the cell, with the stress corrected for the finite cutoff."}, "values": {"volume_Å3_per_atom": 10.76, "density_g_per_cm3": 3.48, "formation_energy_eV_per_atom": -1.984, "band_gap_eV": 0.71, "least_direct_gap_eV": 0.71, "magnetic_order": "antiferromagnetic", "net_spin_moment_μB_per_formula_unit": 0.0, "largest_atomic_spin_moment_μB": 3.36}, "structure": {"cell": {"a": 10.491, "b": 6.056, "c": 4.741}, "sites": [["Li", "4a", 0, 0, 0], ["Fe", "4c", 0.2165, 0.25, 0.4737], ["P", "4c", 0.4057, 0.25, 0.9187], ["O", "4c", 0.0418, 0.25, 0.7103], ["O", "4c", 0.4052, 0.25, 0.2417], ["O", "8d", 0.165, 0.5461, 0.2865]], "relaxed_in": "BEEF-vdW", "starting_structure": "a measured one from the Crystallography Open Database", "before_relaxation": {"space_group": "Pnma", "cell": {"a": 10.336, "b": 6.006, "c": 4.693}, "sites": [["Li", "4a", 0, 0, 0], ["Fe", "4c", 0.2178, 0.25, 0.4749], ["P", "4c", 0.4051, 0.25, 0.9184], ["O", "4c", 0.0426, 0.25, 0.7055], ["O", "4c", 0.4029, 0.25, 0.2431], ["O", "8d", 0.1657, 0.5468, 0.285]]}}, "measured": ["Measured at 293 K: a = 10.336 Å, b = 6.006 Å and c = 4.693 Å (Janssen et al., Chemistry of Materials, 2013; COD 4001845). The relaxed volume is 3.4% larger. In the measured cell, the relaxed fractional coordinates put every atom within 0.03 Å of its measured place."], "notes_on_the_results": {"notes": ["Relaxed LiFePO₄: space group Pnma, 28 atoms in the primitive cell, 10.76 Å³ per atom, 3.48 g/cm³", "Neighbours: Li has 6 O (2 at 2.09, 2 at 2.19 and 2 at 2.22 Å) [LiO₆ octahedron, angles 71 to 109°]. Fe has 6 O at 2.07 to 2.30 Å [FeO₆ octahedron, uneven bonds, angles 65 to 120°]. P has 4 O (1 at 1.53, 1 at 1.55 and 2 at 1.57 Å). O1 has 1 P at 1.55 Å, 2 Li at 2.09 Å and 1 Fe at 2.15 Å. O2 has 1 P at 1.53 Å, 2 Li at 2.19 Å and 1 Fe at 2.26 Å. O3 has 1 P at 1.57 Å, 2 Fe at 2.07 and 2.30 Å and 1 Li at 2.22 Å. The shortest Li–Li distance is 3.03 Å, Li–Fe 3.34 Å and Fe–Fe 3.91 Å.", "Formation energy: −1.984 eV per atom, from bcc Li (space group Im-3m), ferromagnetic bcc Fe (space group Im-3m), black P (space group Cmce; measured enthalpies start from red P or else from white P, which lies higher) and O₂ molecules.", "Magnetism: antiferromagnetic, with no net moment. Spins are opposed in all of the Fe–Fe pairs at 3.91 Å and in none at 4.74 Å. The spins form alternating (010) layers, 3.0 Å apart. The moments within atomic spheres, whose radii are about 0.4 of each atom's shortest bond and so grow with it, are Fe ±3.36 μB.", "This is the lowest state found from 15 collinear starts. On the structure relaxed from parallel spins, rougher runs with fewer k-points give the states these energies in meV per Fe, by the share of Fe–Fe pairs that are opposed: half at 3.91 Å, half at 5.47 Å and half at 5.66 Å, −22; half at 3.91 Å, half at 5.47 Å and none at 5.66 Å, −22; this order (all at 3.91 Å, all at 5.47 Å and none at 5.66 Å), −22; half at 3.91 Å, half at 5.47 Å and all at 5.66 Å, −21; parallel, 0. With the full k-points, and relaxed only where that promised a gain, this state lies 21 meV per Fe below parallel spins. This order promised next to none, so its structure is the one to which the parallel start relaxed. The order that is lowest in the list ends 5.9 meV per Fe above this one. The list leaves out further states, from −16.1 up.", "Band gap (BEEF-vdW): 0.71 eV, direct, at the zone-boundary point k = (0, 0.5, 0.5). Here k is in the reciprocal axes of the conventional cell."]}, "run_times": {"this_calculation": ["The learned potential PET-OMat, first guess at the structure, which DFT may not use (28 atoms): 9 s on 4 vCPUs (Intel Xeon).", "VASP, BEEF-vdW single point, 23 runs: from 58 s (28 atoms, 36 k-points, light settings) to 82 min (56 atoms, 45 k-points, spin-polarised) on 32 vCPUs, summing to 5.0 h.", "The learned potential PET-OMat, finite-difference Hessian to precondition DFT's relaxation, 2 runs: 12 s (28 atoms) and 22 s (56 atoms) on 4 vCPUs.", "VASP, BEEF-vdW relaxation, 3 runs (spin-polarised): from 15 min (28 atoms, 36 k-points, 5 steps) to 2.7 h (56 atoms, 45 k-points, 3 steps) on 32 vCPUs, summing to 4.8 h.", "VASP, BEEF-vdW single point with band energies (28 atoms, 90 k-points, bands at 133 k-points, spin-polarised): 33 min on 32 vCPUs (Intel Xeon).", "Together these used 330 vCPU-hours."]}}